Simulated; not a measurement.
{"formula": "CsYCdSe3", "space_group": "Cmcm", "property": "the gap in a hybrid whose exact exchange follows the crystal's screening at every distance", "method": {"name": "a range-separated dielectric-dependent hybrid, starting from the crystal as relaxed in r²SCAN+rVV10", "program": "dft", "run_in": "DD-RSH-CAM with spin–orbit coupling", "in_general": "DD-RSH-CAM (Chen et al., 2018, Phys. Rev. Materials 2, 073803) has full exact exchange at short range, and at long range a share 1/ε∞, by r²SCAN. Elements beyond Ni bring spin–orbit coupling, except beside some lanthanides. Zero-point motion is omitted. On 37 semiconductors without O or Cu, at measured cells, its mean error was 0.16 eV, and plain HSE06's 0.22. Many oxides' gaps are 0.5 to 1 eV too wide. The DFT code gives the permittivity, the screening and the levels. Our own scripts fit the range, and find the band edges, taking levels between the k-mesh's points from a like hybrid of shorter range."}, "values": {"band_gap_by_DD-RSH-CAM_in_eV": 3.66, "excess_of_the_least_direct_gap_over_the_band_gap_by_DD-RSH-CAM_in_eV": 0.06, "electronic_permittivity_by_r²SCAN": 5.09, "inverse_range_of_the_screening_in_Å⁻¹": 1.2}, "structure": {"cell": {"a": 4.247, "b": 15.82, "c": 11.094}, "sites": [["Cs", "4c", 0, 0.2571, 0.25], ["Y", "4a", 0, 0, 0], ["Cd", "4c", 0, 0.5431, 0.25], ["Se", "4c", 0, 0.9407, 0.25], ["Se", "8f", 0, 0.379, 0.5444]], "relaxed_in": "r²SCAN+rVV10", "starting_structure": "a measured one from the Crystallography Open Database"}, "notes_on_the_results": {"notes": ["The DFT code calculated the crystal as relaxed in r²SCAN+rVV10, with no atom moved, and made its orbitals self-consistent in the dielectric-dependent hybrid DD-RSH-CAM. Here its share of exact exchange falls from 100% at short range to 19.7% at long range, and the rest is PBE's. The share is half way down when two electrons are 0.40 Å apart.", "The share at long range is the inverse of the electronic permittivity, which by perturbation theory in r²SCAN is 5.09, the mean of the principal values 4.19, 5.47 and 5.60.", "The inverse range, μ = 1.20 Å⁻¹, is fitted to the screening, as calculated at 1540 wavevectors in the random-phase approximation on r²SCAN's bands.", "Band gap in DD-RSH-CAM, with spin–orbit coupling: 3.66 eV, indirect, from Γ to the zone-boundary point k = (0, 1, 0). The least direct gap is 3.71 eV, at Γ. Without the coupling the band gap is 3.78 eV. The change that the coupling makes was found on a coarser k-mesh. Here k is in the reciprocal axes of the conventional cell."]}, "run_times": {"this_calculation": ["r²SCAN DFPT permittivity and Born charges with their ground state (12 atoms, 40 k-points, further k-points of its own for the field's response): 32 s on 16 vCPUs (AMD EPYC).", "RPA@r²SCAN dielectric matrix at one q-point with its ground state (12 atoms, 3 k-points, 1,555 empty bands, 150 eV screening cutoff): 29 s on 16 vCPUs (AMD EPYC).", "DD-RSH-CAM single point, 2 runs (12 atoms): 27 s (12 k-points) and 56 s (24 k-points) on 16 vCPUs (AMD EPYC).", "DD-RSH-CAM's screened stand-in single point with band energies, 2 runs (12 atoms): 2.7 min (24 k-points, bands at 3 k-points) and 2.9 min (12 k-points, bands at 4 k-points) on 16 vCPUs (AMD EPYC).", "r²SCAN+SOC single point with band energies (12 atoms, 20 k-points, with a search for the band edges over many further k-points): 12 s on 16 vCPUs (AMD EPYC).", "DD-RSH-CAM+SOC single point (12 atoms, 12 k-points): 4.2 min on 16 vCPUs (AMD EPYC).", "Together these used 3.3 vCPU-hours."]}}